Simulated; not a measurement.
{"formula": "Ba2MgPt2", "space_group": "Immm", "property": "relaxed structure and formation energy", "method": {"name": "r²SCAN", "program": "our DFT code", "known_error": "On alloys and other crystals with few anions or none in our tests, it missed measured formation enthalpies by 0.05 eV per atom and volumes by 1.5% on average. Its competing phases and elements may have used any of our builds. Put on one zero, their energies agreed within 0.13 meV per atom in nine of ten, but about one magnetic run in fifty ended in another state."}, "notes": ["A learned potential took the relaxation's first steps, and DFT finished it. No distortion of lower symmetry was looked for, except any that an order of spins or orbitals brings, so the crystal may be unstable against one.", "The values with spin–orbit coupling rest on a further run, with no atom moved. All the others leave it out. In our tests on six compounds, our DFT code and VASP differed by 0.01 eV per atom on average in the coupling's effect on the formation energy.", "The hull is built from a list of measured and predicted phases of these elements, in the same method. Most of those were relaxed by a learned potential and then loosely by DFT, which in a few left the potential's cell as it was.", "In our tests the cohesive energies of 22 transition metals missed by 0.4 eV per atom on average, and a compound carries its elements' errors in proportion.", "The states at the Fermi level are averaged over about 0.1 eV.", "The formation energy is relative to bcc Ba, hcp Mg and fcc Pt.", "Our list of phases has no other structure of this formula, so none was compared."], "values": {"formation_energy_eV_per_atom": -0.728, "energy_above_hull_meV_per_atom": 82, "cohesive_energy_eV_per_atom": 4.16, "band_gap_eV": 0.0, "states_at_fermi_level_per_eV_per_atom": 0.6, "unenhanced_sommerfeld_coefficient_mJ_per_K2_per_mol_of_atoms": 1.43, "density_g_per_cm3": 8.33, "volume_Å3_per_atom": 27.48, "magnetic_order": "none", "formation_energy_with_spin_orbit_eV_per_atom": -0.691, "band_gap_with_spin_orbit_eV": 0.0, "states_at_fermi_level_with_spin_orbit_per_eV_per_atom": 0.57, "dimensions_of_bonding": 3, "is_polar": false, "nearest_neighbours_Å": {"Mg–Pt": 2.71, "Ba–Pt": 3.35}, "neighbours": {"Ba": "6 Pt (4 at 3.35 and 2 at 3.40 Å), 4 Mg (2 at 3.60 and 2 at 3.81 Å) and 5 Ba (1 at 3.77 and 4 at 3.99 Å)", "Mg": "4 Pt at 2.71 Å and 8 Ba (4 at 3.60 and 4 at 3.81 Å) [icosahedron]", "Pt": "2 Mg at 2.71 Å, 2 Pt at 2.95 and 3.17 Å and 6 Ba (4 at 3.35 and 2 at 3.40 Å)"}, "lowest_mixture_of_other_formulas": [{"formula": "BaMg2Pt2", "space_group": "I4/mmm", "share_of_atoms": 0.5, "formation_energy_eV_per_atom": -0.828, "structure_is_from": "OQMD"}, {"formula": "Ba2Pt", "space_group": "R-3m", "share_of_atoms": 0.3, "formation_energy_eV_per_atom": -0.723, "structure_is_from": "Alexandria"}, {"formula": "BaPt", "space_group": "P6_3/mmc", "share_of_atoms": 0.2, "formation_energy_eV_per_atom": -0.893, "structure_is_from": "the Materials Project"}], "energy_above_that_mixture_meV_per_atom": 82}, "structure": {"cell": {"a": 4.536, "b": 6.123, "c": 9.893}, "sites": [["Ba", "4i", 0, 0, 0.3093], ["Mg", "2b", 0, 0.5, 0.5], ["Pt", "4g", 0, 0.2409, 0]], "relaxed_in": "r²SCAN", "before_relaxation": {"source": "a calculated one from the Alexandria database", "space_group": "Immm", "cell": {"a": 4.588, "b": 6.076, "c": 10.042}, "sites": [["Ba", "4i", 0, 0, 0.3066], ["Mg", "2b", 0, 0.5, 0.5], ["Pt", "4g", 0, 0.2483, 0]]}}, "notes_on_the_results": {"notes": ["No lower state came from starting with parallel or opposed spins."]}, "run_times": {"relaxation_and_ground_state": ["The learned potential PET-MAD, first guess at the structure, which DFT may not use (5 atoms): 11 s on 4 vCPUs (AMD EPYC).", "Our DFT code, r²SCAN single point, 10 runs: from 8 s (5 atoms, 240 k-points, light settings) to 27 s (10 atoms, 120 k-points, spin-polarised, light settings) on 4 vCPUs (AMD EPYC), summing to 2.6 min.", "Our DFT code, r²SCAN single point, 2 runs (10 atoms, 128 k-points, spin-polarised, light settings): 11 to 12 s each on 16 vCPUs (AMD EPYC).", "Our DFT code, r²SCAN relaxation (5 atoms, 256 k-points, 6 steps): 19 s on 4 vCPUs (AMD EPYC).", "Our DFT code, r²SCAN single point with band energies (5 atoms, 320 k-points, bands at 322 k-points): 10 s on 16 vCPUs (AMD EPYC).", "Our DFT code, r²SCAN single point with density of states (5 atoms, 135 k-points, 1,080-point k-mesh for the density of states): 26 s on 4 vCPUs (AMD EPYC).", "Our DFT code, r²SCAN+SOC single point with density of states (5 atoms, 135 k-points, 1,080-point k-mesh for the density of states): 13 s on 16 vCPUs (AMD EPYC).", "Together these used 26 vCPU-minutes."]}}